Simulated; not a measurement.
{"formula": "MnPdP", "space_group": "P-62m", "property": "magnetic ground state among collinear orders", "method": {"name": "r²SCAN", "program": "dft", "known_error": "On metals of V to Ni other than oxides and halides in our tests, it told rightly whether a magnet has a net moment or is an antiferromagnet in 82 of 96, made strong magnets' net moments 14% too large on average, and gave moments to 13 of 22 that have no magnetic order. Its competing phases and elements may have used any of our builds. Put on one zero, their energies agreed within 0.13 meV per atom in nine of ten, but about one magnetic run in fifty ended in another state."}, "notes": ["The moments are spins alone, and a site's is that within a sphere whose radius is about 0.4 of its atom's shortest bond.", "A label such as P2 counts that element's sites, in the structure's order.", "Plain r²SCAN's moments in the antiferromagnetic metals that we tested were about right where the measured ones are large, but 1 to 2 μB too high where those are about 2 μB or less. Plain r²SCAN also gives moments, small or large, to many metals that have no magnetic order.", "r²SCAN's large moments on Mn made several metals' volumes over 5% too large in our tests."], "caution": "Some of these results are doubtful; see the notes after them.", "structure": {"cell": {"a": 6.217, "c": 3.674}, "sites": [["Mn", "3f", 0.2604, 0, 0], ["Pd", "3g", 0.602, 0, 0.5], ["P", "1b", 0, 0, 0.5], ["P", "2c", "1/3", "2/3", 0]], "relaxed_in": "r²SCAN", "starting_structure": "a calculated one from the Open Quantum Materials Database"}, "values": {"magnetic_order": "antiferromagnetic", "kind_of_order_is_decided_in_this_method": false, "net_moment_μB_per_formula_unit": 0.0, "site_moments_μB": {"Mn": [3.12, -3.12, 3.03, -3.03], "P2": [0.04, -0.04]}, "list_of_orders": [{"order": "the ground state's order (spins opposed in none of the Mn–Mn pairs at 2.72 Å, all at 3.72 Å and 2/3 at 4.03 Å)", "energy_meV_per_magnetic_atom": -89}, {"order": "spins opposed in none of the Mn–Mn pairs at 2.72 Å, all at 3.72 Å and none at 4.03 Å", "energy_meV_per_magnetic_atom": -73}, {"order": "spins opposed in none of the Mn–Mn pairs at 2.72 Å, none at 3.72 Å and 2/3 at 4.03 Å", "energy_meV_per_magnetic_atom": -61}, {"order": "spins opposed in 2/3 of the Mn–Mn pairs at 2.72 Å, none at 3.72 Å and 2/3 at 4.03 Å", "energy_meV_per_magnetic_atom": -61}, {"order": "parallel spins", "energy_meV_per_magnetic_atom": 0}]}, "ground_state": {"method": "r²SCAN", "program": "dft", "energy_above_hull_meV_per_atom": 63}, "notes_on_the_results": {"notes": ["By their coarse meshes of k-points, the list's energies can be several meV off.", "Another structure of this formula, one from the Materials Project in space group P-62m too but with its atoms arranged differently, lies 48 meV per atom below the crystal.", "The magnetic order is undecided, since the lowest states are too close to rank with confidence. One of them has a net moment of 1.2 μB per formula unit, and the values are for another. Spins are parallel out to 2.80 Å, and opposed in all of the Mn–Mn pairs at 3.67 Å and in 2/3 at 4.04 Å.", "This is the lowest state found from ten collinear starts. The list's distances and energies, per Mn, are from rougher runs with fewer k-points, on the structure relaxed from parallel spins. With the two compared states relaxed and with the full k-points, this state lies 96 meV per Mn below parallel spins. The list leaves out further states, from −57 up.", "In its magnetic order, a distortion shifts atoms by up to 0.02 Å, which is averaged out in the structure that is given."]}}